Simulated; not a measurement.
{"formula": "BaAg3", "space_group": "Pmmn", "property": "Bader charges", "method": {"name": "r²SCAN, with Bader's analysis of the density", "program": "our DFT code", "known_error": "In our tests on over 100 crystals, our DFT code's and VASP's mean charges of an element differed by 0.01 e in the median, and by about 0.3 e at most, in perchlorates, where our DFT code's match a calculation with all the electrons."}, "notes": ["Sites are numbered by element in the order of the structure's list, and are given only where an element's atoms differ by 0.05 e or more.", "A Bader charge is not an oxidation state: in a salt it's usually smaller, and in an alloy it also counts how the atoms share the space.", "Our own script averages the atoms' charges, and gives any maximum of the density on a bond between two like atoms of a non-metal or metalloid to those atoms.", "Electrons between the atoms, as in an electride, count as an atom's unless the density has a maximum there."], "caution": "The crystal's structure or ground state is in some doubt; see the notes after the results.", "values": {"mean_charges_e": {"Ba": 1.26, "Ag": -0.42}, "charges_of_unlike_sites_e": {"Ag1": -0.37, "Ag2": -0.45}, "mean_basin_volumes_Å3": {"Ba": 30.4, "Ag": 26.0}}, "structure": {"origin_choice": 2, "cell": {"a": 4.752, "b": 7.378, "c": 6.177}, "sites": [["Ba", "2a", 0.25, 0.25, 0.1397], ["Ag", "2b", 0.25, 0.75, 0.3367], ["Ag", "4e", 0.25, 0.0508, 0.6243]], "relaxed_in": "r²SCAN", "starting_structure": "a calculated one from the Alexandria database"}, "ground_state": {"method": "r²SCAN", "program": "our DFT code", "energy_above_hull_meV_per_atom": 46, "magnetic_order": "none"}, "notes_on_the_results": {"notes": ["The remaining notes are on the crystal's structure and ground state.", "Another structure of this formula, one from Alexandria in space group R-3m, lies 18 meV per atom below the crystal."]}, "run_times": {"this_property": ["Our DFT code, r²SCAN single point with Bader charges (8 atoms, 400 k-points): 39 s on 4 vCPUs (Intel Xeon)."]}}